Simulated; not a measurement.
{"formula": "Ba2ScAsO6", "space_group": "Fm-3m", "property": "refractive index and optical absorption", "method": {"name": "r²SCAN by independent particles, moved to HSE06's gap, without excitons, local fields, phonons or spin–orbit coupling", "program": "dft", "known_error": "In our tests on 54 crystals with direct gaps over 1.2 eV, it missed the refractive index measured below the gap by 3% on average, while Abbe numbers were about a quarter too high, and absorption near the edge was often only half the measured."}, "notes": ["The remaining notes are on the crystal's structure and ground state.", "The gap in r²SCAN is typically 20 to 30% too narrow, by our tests."], "structure": {"cell": {"a": 8.005}, "sites": [["Ba", "8c", 0.25, 0.25, 0.25], ["Sc", "4a", 0, 0, 0], ["As", "4b", 0.5, 0.5, 0.5], ["O", "24e", 0.2661, 0, 0]], "relaxed_in": "r²SCAN", "starting_structure": "a calculated one from the Open Quantum Materials Database"}, "values": {"refractive_index_at_long_wavelengths": 2.02, "electronic_permittivity": 4.06, "refractive_index_at_589_nm": 2.05, "abbe_number": 42, "onset_of_direct_absorption_at_1_per_μm_eV": 5.51, "onset_above_band_gap_eV": 0.87, "onset_of_direct_absorption_at_10_per_μm_eV": 5.85, "direct_absorption_at_589_nm_per_μm": 0, "efficiency_of_an_ideal_solar_cell_0.5_μm_thick_by_direct_absorption_percent": 0.0}, "ground_state": {"method": "r²SCAN", "program": "dft", "energy_above_hull_meV_per_atom": 78, "magnetic_order": "none"}, "notes_on_the_results": {"notes": ["Every transition is moved up by 1.22 eV, which makes the least direct gap 4.69 eV, as in HSE06. The band gap in HSE06 is 4.64 eV, and without phonons nothing is absorbed between the two.", "The transition across r²SCAN's least direct gap, at X, is forbidden or nearly so: its Kane energy 2|p|²/m is under 0.01 eV. The first transition at that point whose mean Kane energy is 1 eV or more lies 1.25 eV higher.", "Direct absorption that is under 1 per μm, but can still matter in a thick piece, begins at the least direct gap of 4.69 eV.", "Up to 12 eV, the mean ε₂, smoothed by 0.1 eV, has peaks of 4.8 at 6.5 eV, 4.5 at 7.1 eV and 8.4 at 10.1 eV.", "The onsets share the error of HSE06's gap. In our tests on crystals other than halides to which it gave 4 to 6 eV, HSE06 missed 14 measured band gaps by 0.4 eV on average, nearly always too narrow, and 28 edges of absorption by as much, either way."]}, "run_times": {"this_property": ["HSE06 single point (10 atoms, 4×4×4 k-mesh): 9 s on 16 vCPUs (AMD EPYC).", "r²SCAN single point with independent-particle optics (10 atoms, 5×5×5 k-mesh, 85 bands, k·p interpolation between the k-points): 26 s on 4 vCPUs (AMD EPYC).", "r²SCAN single point with independent-particle optics (10 atoms, 5×5×5 k-mesh, 1 k-point for the optics, 31 empty bands): 7 s on 4 vCPUs (AMD EPYC).", "Together these used 4.6 vCPU-minutes."]}}